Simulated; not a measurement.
{"formula": "TiGeO4", "space_group": "P2_1/c", "property": "point defect", "of": {"defect": "Ti on Ge's site"}, "method": {"name": "r²SCAN supercell at one k-point, searched from several starting structures in PBEsol, corrected for its size, and set against HSE06's band edges", "program": "VASP 6.6.1, with our DFT code for the band edges and the permittivity, and pydefect 0.10.1 for the correction"}, "notes": ["Charges from +2 to −2 were calculated, in a supercell of 96 atoms whose images lie 10.7 Å apart. There, at one mean-value k-point, away from Γ, VASP relaxed 16 defect structures with PBEsol, and then, with r²SCAN, the best at each charge that the defect held. A relaxation stops, often at its first step in the second functional, once it is predicted to gain under 4 meV more in the first or 8 meV in the second, and that gain is counted. One that runs out of steps may have up to 50 meV left. The size correction (after Kumagai and Oba) uses a static permittivity of 33 to 188 by axis.", "Where Ti has a partly filled d or f shell, its levels are less sure, since r²SCAN misplaces such a shell.", "The remaining notes are on the crystal's structure and ground state.", "The gap in r²SCAN is typically 20 to 30% too narrow, by our tests."], "caution": "Some of these results are doubtful; see the notes after them.", "structure": {"cell": {"a": 5.373, "b": 4.492, "c": 5.347, "beta": 113.47}, "sites": [["Ti", "2a", 0, 0, 0], ["Ge", "2d", 0.5, 0, 0.5], ["O", "4e", 0.1603, 0.1864, 0.3554], ["O", "4e", 0.3534, 0.7023, 0.6571]], "relaxed_in": "r²SCAN", "starting_structure": "a calculated one from the Alexandria database"}, "values": {"host_band_gap_eV": 3.22, "stable_charges": [2, 0], "further_charges_may_be_stable": true, "transition_levels": [{"charges": "+2/0", "above_valence_band_eV": 0.05, "below_conduction_band_eV": 3.17}], "formation_energy_with_fermi_level_at_valence_band_top_eV": {"+2": -0.14, "0": -0.04, "-1": 3.44}, "formation_energy_with_fermi_level_in_mid_gap_eV": -0.04, "growth_for_these_energies": {"favours_the_defect": "most", "chemical_potentials_from_elements_at_0_K_eV": {"Ti": -4.53, "Ge": 0.0}, "in_equilibrium_with": ["the phases into which the crystal would decompose, in its place", "solid GeO₂ from the Materials Project", "solid TiO₂ from the Materials Project"]}}, "ground_state": {"method": "r²SCAN", "program": "our DFT code", "energy_above_hull_meV_per_atom": 46, "magnetic_order": "none"}, "notes_on_the_results": {"notes": ["Aligned by the mean electrostatic potential, HSE06's valence-band top lies 0.76 eV below r²SCAN's, and its conduction-band bottom 0.53 eV above r²SCAN's, whose gap is 1.93 eV with the supercell's settings. Unless it is said below, a deep level stays put while those edges move, so its depth changes by that edge's shift.", "The level (+2/0) is where those two charges cross, but the charge +1 may be stable between them, since its electron might trap itself in so polar a crystal, and no distortion that would trap it was calculated. The charge of 0 may not be stable at all, since the state at a charge of +1 may lie lower. No negative state was found to be stable in the gap (though the crossing (0/−1) lies only 0.26 eV inside the conduction band).", "At a charge of 0, it has 6 O at 1.93 to 1.97 Å, where Ge had 6 O at 1.87 to 1.91 Å. At a charge of +2, it has 6 O at 1.83 to 2.05 Å, where Ge had 6 O at 1.87 to 1.91 Å, and lies 0.3 Å off the site, and one O atom has moved 0.9 Å off its site, and two O have formed a bond of 1.48 Å.", "These energies put the crystal 46 meV per atom above its competing phases of other formulas, so it is taken as level with them, which narrows the chemical potentials' range or fixes them.", "These further numbers aren't settled. With a calculated band mass of 1.3 free-electron masses, a hydrogen-like model would bind the electron at a charge of +1 by under 0.01 eV.", "O₂ is taken as no richer than at 1000 K and 1 bar, and all else is at 0 K. With the Fermi level less than 0.07 eV above the valence-band top its energy is below zero, so it would form until it had pushed the Fermi level back. When neutral it costs about nothing, so it mixes freely with the host.", "At a charge of −1, where it isn't stable, the last carriers may be the band's own, which only so small a cell holds near the defect. The level (+2/0) lies inside r²SCAN's own valence band, and would leave the gap if it moved with that edge to HSE06's. The level (+2/0) lies so near the valence-band top that the charge +2 may not be stable. An electron that might trap itself beside it wasn't sought. This Ti has no valence electron left to give once the defect's charge is 0, so at +2 the further holes are on the host's atoms. Only the nearest neighbours are listed, so longer bonds may be left out. In such a compound of Ti, HSE06's gap may be too wide as well as too narrow, and the levels' depths err with it. The edges' error also passes into the formation energies of charged states, and of those with a shallow or localised carrier."], "on_the_method": {"known_error": "This sort of defect wasn't checked systematically, but donors' levels deeper than 0.1 eV were 0.4 eV from measured ones on average, and anion vacancies' 0.6 eV; formation energies were 0.5 eV off for Schottky and Frenkel pairs, nearly all in halides, and a like calculation of neutral oxygen vacancies was 0.8 eV off."}}, "run_times": {"this_property": ["Our DFT code, r²SCAN single point (12 atoms, 72 k-points): 7 s on 4 vCPUs (Intel Xeon).", "Our DFT code, HSE06 single point with band energies (12 atoms, 90 k-points, bands at 1 k-point): 43 s on 16 vCPUs (Intel Xeon).", "Our DFT code, r²SCAN single point with band energies (12 atoms, 160 k-points, bands at 4 k-points): 13 s on 4 vCPUs (Intel Xeon).", "Our DFT code, r²SCAN DFPT Γ-point phonons, permittivity and Born charges with their ground state (12 atoms, 120 k-points, further k-points of its own for the field's response): 38 s on 16 vCPUs (AMD EPYC).", "Our DFT code, r²SCAN DFPT Γ-point phonons with their ground state (12 atoms, 480 k-points): 62 s on 16 vCPUs (AMD EPYC).", "pydefect, finite-size charge corrections, 20 runs: 2 to 5 s each on 4 vCPUs, summing to 53 s.", "Its runs, timed or not, include those on the perfect crystal, and any on an element, but not those behind its hull of competing phases."]}}